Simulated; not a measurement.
{"series": "Ions by the loss of H from ZnHX, in the gas", "what_changes": "the ligand X", "about": "These values are gathered from the members' own records, and the series may have further members that aren't given here. A pair of members is compared in the methods that have both. The methods disagree on it if two put it in opposite orders, each by more than any stated margin, and it's otherwise too close to tell if one is within that margin. Signs are counted likewise. A percentage is null where the mean size is within the margin. Agreement between methods doesn't show that they're right.", "quantities": [{"quantity": "the threshold at 0 K of dissociative attachment, with the electron on what is lost, in eV", "methods_and_checks": ["A threshold is the least energy that an electron has to bring for the parts at rest, with no barrier or resonance calculated, and a negative one means that the step gives out energy. Single points in PySCF, in a triple-zeta basis with diffuse functions (quadruple zeta for CCSD(T)), on ωB97X-D3(BJ) structures, with a shared spin–orbit shift and, unless the value is vertical, zero-point energy. A member may never have been made. Each ion has the lowest form that any start reached. Other isomers weren't searched for, and may lie lower. Thresholds of attachment aren't checked against measurements."], "members": [{"member": "e⁻ + ZnH2 → ZnH + H⁻ (X = H)", "ωB97M-V": 2.62, "PBE0-D3(BJ)": 2.62, "r²SCAN-D4": 2.59, "B2GP-PLYP-D3(BJ)": 2.75, "CCSD(T)": 2.66}, {"member": "e⁻ + ZnHMe → ZnMe + H⁻ (X = Me)", "ωB97M-V": 2.65, "PBE0-D3(BJ)": 2.64, "r²SCAN-D4": 2.62, "B2GP-PLYP-D3(BJ)": 2.77, "CCSD(T)": 2.69}, {"member": "e⁻ + ZnHEt → ZnEt + H⁻ (X = Et)", "ωB97M-V": 2.58, "PBE0-D3(BJ)": 2.57, "r²SCAN-D4": 2.54, "B2GP-PLYP-D3(BJ)": 2.7, "CCSD(T)": 2.62}, {"member": "e⁻ + ZnH(iPr) → Zn(iPr) + H⁻ (X = iPr, isopropyl)", "ωB97M-V": 2.51, "PBE0-D3(BJ)": 2.5, "r²SCAN-D4": 2.46, "B2GP-PLYP-D3(BJ)": 2.63, "CCSD(T)": 2.55}, {"member": "e⁻ + ZnH(tBu) → Zn(tBu) + H⁻ (X = tBu, tert-butyl)", "ωB97M-V": 2.45, "PBE0-D3(BJ)": 2.43, "r²SCAN-D4": 2.39, "B2GP-PLYP-D3(BJ)": 2.57, "CCSD(T)": 2.49}, {"member": "e⁻ + ZnH(CF3) → Zn(CF3) + H⁻ (X = CF3, trifluoromethyl)", "ωB97M-V": 2.62, "PBE0-D3(BJ)": 2.6, "r²SCAN-D4": 2.57, "B2GP-PLYP-D3(BJ)": 2.75, "CCSD(T)": 2.68}, {"member": "e⁻ + ZnH(vinyl) → Zn(vinyl) + H⁻ (X = vinyl, vinyl)", "ωB97M-V": 2.68, "PBE0-D3(BJ)": 2.67, "r²SCAN-D4": 2.65, "B2GP-PLYP-D3(BJ)": 2.81, "CCSD(T)": 2.71}, {"member": "e⁻ + ZnHPh → ZnPh + H⁻ (X = Ph)", "ωB97M-V": 2.63, "PBE0-D3(BJ)": 2.63, "r²SCAN-D4": 2.61, "B2GP-PLYP-D3(BJ)": 2.77, "CCSD(T)": 2.68}, {"member": "e⁻ + ZnH(SiH3) → Zn(SiH3) + H⁻ (X = SiH3, silyl)", "ωB97M-V": 2.49, "PBE0-D3(BJ)": 2.49, "r²SCAN-D4": 2.48, "B2GP-PLYP-D3(BJ)": 2.61, "CCSD(T)": 2.54}, {"member": "e⁻ + ZnH(SiMe3) → Zn(SiMe3) + H⁻ (X = SiMe3, trimethylsilyl)", "ωB97M-V": 2.47, "PBE0-D3(BJ)": 2.44, "r²SCAN-D4": 2.44, "B2GP-PLYP-D3(BJ)": 2.57, "CCSD(T)": 2.49}, {"member": "e⁻ + ZnHF → ZnF + H⁻ (X = F)", "ωB97M-V": 2.73, "PBE0-D3(BJ)": 2.73, "r²SCAN-D4": 2.73, "B2GP-PLYP-D3(BJ)": 2.85, "CCSD(T)": 2.76}, {"member": "e⁻ + ZnHCl → ZnCl + H⁻ (X = Cl)", "ωB97M-V": 2.66, "PBE0-D3(BJ)": 2.66, "r²SCAN-D4": 2.66, "B2GP-PLYP-D3(BJ)": 2.78, "CCSD(T)": 2.71}, {"member": "e⁻ + ZnHBr → ZnBr + H⁻ (X = Br)", "ωB97M-V": 2.6, "PBE0-D3(BJ)": 2.6, "r²SCAN-D4": 2.6, "B2GP-PLYP-D3(BJ)": 2.71, "CCSD(T)": 2.65}, {"member": "e⁻ + ZnHI → ZnI + H⁻ (X = I)", "ωB97M-V": 2.52, "PBE0-D3(BJ)": 2.51, "r²SCAN-D4": 2.51, "B2GP-PLYP-D3(BJ)": 2.62, "CCSD(T)": 2.55}, {"member": "e⁻ + ZnH(NH2) → Zn(NH2) + H⁻ (X = NH2, amido)", "ωB97M-V": 2.76, "PBE0-D3(BJ)": 2.75, "r²SCAN-D4": 2.72, "B2GP-PLYP-D3(BJ)": 2.88, "CCSD(T)": 2.8}, {"member": "e⁻ + ZnH(NHtBu) → Zn(NHtBu) + H⁻ (X = NHtBu, tert-butylamido)", "ωB97M-V": 2.77, "PBE0-D3(BJ)": 2.76, "r²SCAN-D4": 2.72, "B2GP-PLYP-D3(BJ)": 2.89, "CCSD(T)": 2.79}, {"member": "e⁻ + ZnH(NMe2) → Zn(NMe2) + H⁻ (X = NMe2, dimethylamido)", "ωB97M-V": 2.76, "PBE0-D3(BJ)": 2.76, "r²SCAN-D4": 2.72, "B2GP-PLYP-D3(BJ)": 2.88, "CCSD(T)": 2.8}, {"member": "e⁻ + ZnH(NEtMe) → Zn(NEtMe) + H⁻ (X = NEtMe, ethylmethylamido)", "ωB97M-V": 2.77, "PBE0-D3(BJ)": 2.78, "r²SCAN-D4": 2.75, "B2GP-PLYP-D3(BJ)": 2.9, "CCSD(T)": 2.8}, {"member": "e⁻ + ZnH(NEt2) → Zn(NEt2) + H⁻ (X = NEt2, diethylamido)", "ωB97M-V": 2.79, "PBE0-D3(BJ)": 2.8, "r²SCAN-D4": 2.76, "B2GP-PLYP-D3(BJ)": 2.92, "CCSD(T)": 2.81}, {"member": "e⁻ + ZnH(NiPr2) → Zn(NiPr2) + H⁻ (X = NiPr2, diisopropylamido)", "ωB97M-V": 2.78, "PBE0-D3(BJ)": 2.79, "r²SCAN-D4": 2.76, "B2GP-PLYP-D3(BJ)": 2.91}, {"member": "e⁻ + ZnH(hmds) → Zn(hmds) + H⁻ (X = hmds, bis(trimethylsilyl)amido)", "ωB97M-V": 2.76, "PBE0-D3(BJ)": 2.77, "r²SCAN-D4": 2.75, "B2GP-PLYP-D3(BJ)": 2.89}, {"member": "e⁻ + ZnH(OH) → Zn(OH) + H⁻ (X = OH, hydroxo)", "ωB97M-V": 2.74, "PBE0-D3(BJ)": 2.74, "r²SCAN-D4": 2.72, "B2GP-PLYP-D3(BJ)": 2.86, "CCSD(T)": 2.77}, {"member": "e⁻ + ZnH(OMe) → Zn(OMe) + H⁻ (X = OMe, methoxo)", "ωB97M-V": 2.72, "PBE0-D3(BJ)": 2.71, "r²SCAN-D4": 2.68, "B2GP-PLYP-D3(BJ)": 2.85, "CCSD(T)": 2.75}, {"member": "e⁻ + ZnH(OEt) → Zn(OEt) + H⁻ (X = OEt, ethoxo)", "ωB97M-V": 2.73, "PBE0-D3(BJ)": 2.72, "r²SCAN-D4": 2.69, "B2GP-PLYP-D3(BJ)": 2.85, "CCSD(T)": 2.75}, {"member": "e⁻ + ZnH(OiPr) → Zn(OiPr) + H⁻ (X = OiPr, isopropoxo)", "ωB97M-V": 2.71, "PBE0-D3(BJ)": 2.7, "r²SCAN-D4": 2.67, "B2GP-PLYP-D3(BJ)": 2.83, "CCSD(T)": 2.73}, {"member": "e⁻ + ZnH(OtBu) → Zn(OtBu) + H⁻ (X = OtBu, tert-butoxo)", "ωB97M-V": 2.73, "PBE0-D3(BJ)": 2.72, "r²SCAN-D4": 2.68, "B2GP-PLYP-D3(BJ)": 2.85, "CCSD(T)": 2.74}, {"member": "e⁻ + ZnH(OSiMe3) → Zn(OSiMe3) + H⁻ (X = OSiMe3, trimethylsiloxo)", "ωB97M-V": 2.77, "PBE0-D3(BJ)": 2.77, "r²SCAN-D4": 2.75, "B2GP-PLYP-D3(BJ)": 2.89, "CCSD(T)": 2.78}, {"member": "e⁻ + ZnH(SH) → Zn(SH) + H⁻ (X = SH, sulfanyl)", "ωB97M-V": 2.61, "PBE0-D3(BJ)": 2.6, "r²SCAN-D4": 2.6, "B2GP-PLYP-D3(BJ)": 2.72, "CCSD(T)": 2.65}, {"member": "e⁻ + ZnH(SMe) → Zn(SMe) + H⁻ (X = SMe, methanethiolato)", "ωB97M-V": 2.58, "PBE0-D3(BJ)": 2.57, "r²SCAN-D4": 2.56, "B2GP-PLYP-D3(BJ)": 2.7, "CCSD(T)": 2.62}], "agreement": {"margin": 0.05, "all methods": {"on_each_member's_sign": {"agree": 29, "disagree": 0}, "on_each_pair's_order": {"agree": 258, "disagree": 0, "too_close_to_tell": 148}}, "PBE0-D3(BJ) against ωB97M-V": {"on_each_member's_sign": {"agree": 29, "disagree": 0}, "on_each_pair's_order": {"agree": 275, "disagree": 0, "too_close_to_tell": 131}, "mean_difference": -0.00552, "mean_absolute_difference_as_percent_of_the_mean_size": 0.3, "mean_absolute_difference_in_changes_between_members_as_percent_of_their_mean_size": 8.6}, "r²SCAN-D4 against ωB97M-V": {"on_each_member's_sign": {"agree": 29, "disagree": 0}, "on_each_pair's_order": {"agree": 267, "disagree": 0, "too_close_to_tell": 139}, "mean_difference": -0.0279, "mean_absolute_difference_as_percent_of_the_mean_size": 1.0, "mean_absolute_difference_in_changes_between_members_as_percent_of_their_mean_size": 16.4}, "B2GP-PLYP-D3(BJ) against ωB97M-V": {"on_each_member's_sign": {"agree": 29, "disagree": 0}, "on_each_pair's_order": {"agree": 275, "disagree": 0, "too_close_to_tell": 131}, "mean_difference": 0.121, "mean_absolute_difference_as_percent_of_the_mean_size": 4.6, "mean_absolute_difference_in_changes_between_members_as_percent_of_their_mean_size": 7.6}, "CCSD(T) against ωB97M-V": {"on_each_member's_sign": {"agree": 27, "disagree": 0}, "on_each_pair's_order": {"agree": 233, "disagree": 0, "too_close_to_tell": 118}, "mean_difference": 0.0341, "mean_absolute_difference_as_percent_of_the_mean_size": 1.3, "mean_absolute_difference_in_changes_between_members_as_percent_of_their_mean_size": 12.3}}}, {"quantity": "the threshold at 0 K of dissociative ionisation, in eV", "methods_and_checks": ["A threshold is the least energy that an electron has to bring for the parts at rest, with no barrier or resonance calculated, and a negative one means that the step gives out energy. Single points in PySCF, in a triple-zeta basis with diffuse functions (quadruple zeta for CCSD(T)), on ωB97X-D3(BJ) structures, with a shared spin–orbit shift and, unless the value is vertical, zero-point energy. A member may never have been made. Each ion has the lowest form that any start reached. Other isomers weren't searched for, and may lie lower. The check that follows covers only the members that are marked as within it. On 16 measured thresholds of dissociative ionisation (of halomethanes, three hydrides and three carbonyls), ωB97M-V is off by a mean of 0.25 eV (2.1%), which passes the limit of 3% that was set beforehand, as do its trends."], "members": [{"member": "e⁻ + ZnH2 → ZnH⁺ + H + 2 e⁻ (X = H)", "ωB97M-V": 11.2, "PBE0-D3(BJ)": 11.13, "r²SCAN-D4": 11.38, "B2GP-PLYP-D3(BJ)": 11.12, "CCSD(T)": 11.19}, {"member": "e⁻ + ZnHMe → ZnMe⁺ + H + 2 e⁻ (X = Me)", "ωB97M-V": 10.66, "PBE0-D3(BJ)": 10.53, "r²SCAN-D4": 10.75, "B2GP-PLYP-D3(BJ)": 10.51, "CCSD(T)": 10.64}, {"member": "e⁻ + ZnHEt → ZnEt⁺ + H + 2 e⁻ (X = Et)", "ωB97M-V": 10.32, "PBE0-D3(BJ)": 10.14, "r²SCAN-D4": 10.31, "B2GP-PLYP-D3(BJ)": 10.14, "CCSD(T)": 10.3}, {"member": "e⁻ + ZnH(iPr) → Zn(iPr)⁺ + H + 2 e⁻ (X = iPr, isopropyl)", "ωB97M-V": 10.04, "PBE0-D3(BJ)": 9.83, "r²SCAN-D4": 9.97, "B2GP-PLYP-D3(BJ)": 9.84, "CCSD(T)": 10.03}, {"member": "e⁻ + ZnH(tBu) → Zn(tBu)⁺ + H + 2 e⁻ (X = tBu, tert-butyl)", "ωB97M-V": 9.81, "PBE0-D3(BJ)": 9.58, "r²SCAN-D4": 9.71, "B2GP-PLYP-D3(BJ)": 9.6, "CCSD(T)": 9.82}, {"member": "e⁻ + ZnH(CF3) → Zn(CF3)⁺ + H + 2 e⁻ (X = CF3, trifluoromethyl)", "ωB97M-V": 11.58, "PBE0-D3(BJ)": 11.35, "r²SCAN-D4": 11.49, "B2GP-PLYP-D3(BJ)": 11.48, "CCSD(T)": 11.62}, {"member": "e⁻ + ZnHPh → ZnPh⁺ + H + 2 e⁻ (X = Ph)", "ωB97M-V": 10.5, "PBE0-D3(BJ)": 10.32, "r²SCAN-D4": 10.46, "B2GP-PLYP-D3(BJ)": 10.33, "CCSD(T)": 10.51}, {"member": "e⁻ + ZnH(SiH3) → Zn(SiH3)⁺ + H + 2 e⁻ (X = SiH3, silyl)", "ωB97M-V": 10.05, "PBE0-D3(BJ)": 9.97, "r²SCAN-D4": 10.2, "B2GP-PLYP-D3(BJ)": 9.9, "CCSD(T)": 10.09}, {"member": "e⁻ + ZnH(SiMe3) → Zn(SiMe3)⁺ + H + 2 e⁻ (X = SiMe3, trimethylsilyl)", "ωB97M-V": 9.1, "PBE0-D3(BJ)": 8.96, "r²SCAN-D4": 9.16, "B2GP-PLYP-D3(BJ)": 8.95, "CCSD(T)": 9.17}, {"member": "e⁻ + ZnHF → ZnF⁺ + H + 2 e⁻ (X = F)", "ωB97M-V": 12.87, "PBE0-D3(BJ)": 12.82, "r²SCAN-D4": 13.07, "B2GP-PLYP-D3(BJ)": 12.79, "CCSD(T)": 12.82}, {"member": "e⁻ + ZnHCl → ZnCl⁺ + H + 2 e⁻ (X = Cl)", "ωB97M-V": 12.3, "PBE0-D3(BJ)": 12.22, "r²SCAN-D4": 12.47, "B2GP-PLYP-D3(BJ)": 12.2, "CCSD(T)": 12.3}, {"member": "e⁻ + ZnHBr → ZnBr⁺ + H + 2 e⁻ (X = Br)", "ωB97M-V": 12.01, "PBE0-D3(BJ)": 11.91, "r²SCAN-D4": 12.16, "B2GP-PLYP-D3(BJ)": 11.89, "CCSD(T)": 12.01}, {"member": "e⁻ + ZnHI → ZnI⁺ + H + 2 e⁻ (X = I)", "ωB97M-V": 11.56, "PBE0-D3(BJ)": 11.44, "r²SCAN-D4": 11.69, "B2GP-PLYP-D3(BJ)": 11.4, "CCSD(T)": 11.52}, {"member": "e⁻ + ZnH(NH2) → Zn(NH2)⁺ + H + 2 e⁻ (X = NH2, amido)", "ωB97M-V": 11.49, "PBE0-D3(BJ)": 11.34, "r²SCAN-D4": 11.54, "B2GP-PLYP-D3(BJ)": 11.34, "CCSD(T)": 11.44}, {"member": "e⁻ + ZnH(NHtBu) → Zn(NHtBu)⁺ + H + 2 e⁻ (X = NHtBu, tert-butylamido)", "note": "In ωB97M-V the form found of Zn(NHtBu)⁺ lies 1.75 eV above Zn and NHtBu⁺ (rearranged), so it's at best metastable, and a loose complex of those would be lower.", "ωB97M-V": 10.92, "PBE0-D3(BJ)": 10.67, "r²SCAN-D4": 10.78, "B2GP-PLYP-D3(BJ)": 10.71, "CCSD(T)": 10.81}, {"member": "e⁻ + ZnH(NMe2) → Zn(NMe2)⁺ + H + 2 e⁻ (X = NMe2, dimethylamido)", "note": "In ωB97M-V the form found of Zn(NMe2)⁺ lies 1.19 eV above Zn and NMe2⁺ (rearranged), so it's at best metastable, and a loose complex of those would be lower.", "ωB97M-V": 10.79, "PBE0-D3(BJ)": 10.48, "r²SCAN-D4": 10.56, "B2GP-PLYP-D3(BJ)": 10.64, "CCSD(T)": 10.9}, {"member": "e⁻ + ZnH(NEtMe) → Zn(NEtMe)⁺ + H + 2 e⁻ (X = NEtMe, ethylmethylamido)", "note": "In ωB97M-V the form found of Zn(NEtMe)⁺ lies 1.65 eV above Zn and NEtMe⁺ (rearranged), so it's at best metastable, and a loose complex of those would be lower.", "ωB97M-V": 10.72, "PBE0-D3(BJ)": 10.4, "r²SCAN-D4": 10.49, "B2GP-PLYP-D3(BJ)": 10.58, "CCSD(T)": 10.82}, {"member": "e⁻ + ZnH(NEt2) → Zn(NEt2)⁺ + H + 2 e⁻ (X = NEt2, diethylamido)", "note": "In ωB97M-V the form found of Zn(NEt2)⁺ lies 1.62 eV above Zn and NEt2⁺ (rearranged), so it's at best metastable, and a loose complex of those would be lower.", "ωB97M-V": 10.65, "PBE0-D3(BJ)": 10.34, "r²SCAN-D4": 10.42, "B2GP-PLYP-D3(BJ)": 10.53, "CCSD(T)": 10.77}, {"member": "e⁻ + ZnH(NiPr2) → Zn(NiPr2)⁺ + H + 2 e⁻ (X = NiPr2, diisopropylamido)", "note": "In ωB97M-V the form found of Zn(NiPr2)⁺ lies 1.93 eV above Zn and NiPr2⁺ (rearranged), so it's at best metastable, and a loose complex of those would be lower. The singlet of Zn(NiPr2)⁺ lies too close to its triplet to be sure of its spin.", "ωB97M-V": 10.52, "PBE0-D3(BJ)": 10.19, "r²SCAN-D4": 10.25, "B2GP-PLYP-D3(BJ)": 10.37}, {"member": "e⁻ + ZnH(hmds) → Zn(hmds)⁺ + H + 2 e⁻ (X = hmds, bis(trimethylsilyl)amido)", "ωB97M-V": 10.82, "PBE0-D3(BJ)": 10.59, "r²SCAN-D4": 10.71, "B2GP-PLYP-D3(BJ)": 10.74}, {"member": "e⁻ + ZnH(OH) → Zn(OH)⁺ + H + 2 e⁻ (X = OH, hydroxo)", "ωB97M-V": 12.14, "PBE0-D3(BJ)": 12.04, "r²SCAN-D4": 12.26, "B2GP-PLYP-D3(BJ)": 12.02, "CCSD(T)": 12.09}, {"member": "e⁻ + ZnH(OMe) → Zn(OMe)⁺ + H + 2 e⁻ (X = OMe, methoxo)", "note": "In ωB97M-V the form found of Zn(OMe)⁺ lies 0.17 eV above Zn and OCH3⁺ (rearranged), so it's at best metastable, and a loose complex of those would be lower.", "ωB97M-V": 11.89, "PBE0-D3(BJ)": 11.72, "r²SCAN-D4": 11.86, "B2GP-PLYP-D3(BJ)": 11.71, "CCSD(T)": 11.8}, {"member": "e⁻ + ZnH(OEt) → Zn(OEt)⁺ + H + 2 e⁻ (X = OEt, ethoxo)", "note": "In ωB97M-V the form found of Zn(OEt)⁺ lies 0.81 eV above Zn and OEt⁺ (rearranged), so it's at best metastable, and a loose complex of those would be lower.", "ωB97M-V": 11.64, "PBE0-D3(BJ)": 11.46, "r²SCAN-D4": 11.6, "B2GP-PLYP-D3(BJ)": 11.53, "CCSD(T)": 11.57}, {"member": "e⁻ + ZnH(OiPr) → Zn(OiPr)⁺ + H + 2 e⁻ (X = OiPr, isopropoxo)", "note": "In ωB97M-V the form found of Zn(OiPr)⁺ lies 1.31 eV above Zn and OiPr⁺ (rearranged), so it's at best metastable, and a loose complex of those would be lower.", "ωB97M-V": 11.53, "PBE0-D3(BJ)": 11.33, "r²SCAN-D4": 11.45, "B2GP-PLYP-D3(BJ)": 11.4, "CCSD(T)": 11.47}, {"member": "e⁻ + ZnH(OtBu) → Zn(OtBu)⁺ + H + 2 e⁻ (X = OtBu, tert-butoxo)", "note": "In ωB97M-V the form found of Zn(OtBu)⁺ lies 0.97 eV above Zn and OtBu⁺ (rearranged), so it's at best metastable, and a loose complex of those would be lower.", "ωB97M-V": 11.5, "PBE0-D3(BJ)": 11.28, "r²SCAN-D4": 11.39, "B2GP-PLYP-D3(BJ)": 11.34, "CCSD(T)": 11.41}, {"member": "e⁻ + ZnH(OSiMe3) → Zn(OSiMe3)⁺ (rearranged) + H + 2 e⁻ (X = OSiMe3, trimethylsiloxo)", "note": "Zn(OSiMe3)⁺ has 1 stretched or broken C–Si bond (5.30 Å) and 1 new Zn–C contact at a bonding distance (1.91 Å). So this value isn't comparable with an intact ion's.", "ωB97M-V": 9.54, "PBE0-D3(BJ)": 9.45, "r²SCAN-D4": 9.56, "B2GP-PLYP-D3(BJ)": 9.45, "CCSD(T)": 9.59}, {"member": "e⁻ + ZnH(SH) → Zn(SH)⁺ + H + 2 e⁻ (X = SH, sulfanyl)", "ωB97M-V": 11.48, "PBE0-D3(BJ)": 11.38, "r²SCAN-D4": 11.61, "B2GP-PLYP-D3(BJ)": 11.36, "CCSD(T)": 11.49}, {"member": "e⁻ + ZnH(SMe) → Zn(SMe)⁺ + H + 2 e⁻ (X = SMe, methanethiolato)", "ωB97M-V": 11.11, "PBE0-D3(BJ)": 10.95, "r²SCAN-D4": 11.15, "B2GP-PLYP-D3(BJ)": 10.95, "CCSD(T)": 11.1}], "agreement": {"margin": 0.05, "all methods": {"on_each_member's_sign": {"agree": 28, "disagree": 0}, "on_each_pair's_order": {"agree": 345, "disagree": 9, "too_close_to_tell": 24}}, "PBE0-D3(BJ) against ωB97M-V": {"on_each_member's_sign": {"agree": 28, "disagree": 0}, "on_each_pair's_order": {"agree": 358, "disagree": 1, "too_close_to_tell": 19}, "mean_difference": -0.176, "mean_absolute_difference_as_percent_of_the_mean_size": 1.6, "mean_absolute_difference_in_changes_between_members_as_percent_of_their_mean_size": 9.3}, "r²SCAN-D4 against ωB97M-V": {"on_each_member's_sign": {"agree": 28, "disagree": 0}, "on_each_pair's_order": {"agree": 352, "disagree": 5, "too_close_to_tell": 21}, "mean_difference": -0.0104, "mean_absolute_difference_as_percent_of_the_mean_size": 1.1, "mean_absolute_difference_in_changes_between_members_as_percent_of_their_mean_size": 16.0}, "B2GP-PLYP-D3(BJ) against ωB97M-V": {"on_each_member's_sign": {"agree": 28, "disagree": 0}, "on_each_pair's_order": {"agree": 361, "disagree": 0, "too_close_to_tell": 17}, "mean_difference": -0.14, "mean_absolute_difference_as_percent_of_the_mean_size": 1.3, "mean_absolute_difference_in_changes_between_members_as_percent_of_their_mean_size": 4.3}, "CCSD(T) against ωB97M-V": {"on_each_member's_sign": {"agree": 26, "disagree": 0}, "on_each_pair's_order": {"agree": 307, "disagree": 1, "too_close_to_tell": 17}, "mean_difference": -0.00462, "mean_absolute_difference_as_percent_of_the_mean_size": 0.4, "mean_absolute_difference_in_changes_between_members_as_percent_of_their_mean_size": 6.8}}}, {"quantity": "the threshold at 0 K of dissociative attachment, with the electron on what remains, in eV", "methods_and_checks": ["A threshold is the least energy that an electron has to bring for the parts at rest, with no barrier or resonance calculated, and a negative one means that the step gives out energy. Single points in PySCF, in a triple-zeta basis with diffuse functions (quadruple zeta for CCSD(T)), on ωB97X-D3(BJ) structures, with a shared spin–orbit shift and, unless the value is vertical, zero-point energy. A member may never have been made. Each ion has the lowest form that any start reached. Other isomers weren't searched for, and may lie lower. Thresholds of attachment aren't checked against measurements."], "members": [{"member": "e⁻ + ZnH2 → ZnH⁻ + H (X = H)", "ωB97M-V": 2.56, "PBE0-D3(BJ)": 2.44, "r²SCAN-D4": 2.54, "B2GP-PLYP-D3(BJ)": 2.53, "CCSD(T)": 2.53}, {"member": "e⁻ + ZnHMe → ZnMe⁻ + H (X = Me)", "ωB97M-V": 2.6, "PBE0-D3(BJ)": 2.48, "r²SCAN-D4": 2.57, "B2GP-PLYP-D3(BJ)": 2.51, "CCSD(T)": 2.55}, {"member": "e⁻ + ZnHEt → ZnEt⁻ + H (X = Et)", "ωB97M-V": 2.56, "PBE0-D3(BJ)": 2.45, "r²SCAN-D4": 2.54, "B2GP-PLYP-D3(BJ)": 2.48, "CCSD(T)": 2.52}, {"member": "e⁻ + ZnH(iPr) → Zn(iPr)⁻ + H (X = iPr, isopropyl)", "ωB97M-V": 2.47, "PBE0-D3(BJ)": 2.36, "r²SCAN-D4": 2.44, "B2GP-PLYP-D3(BJ)": 2.39, "CCSD(T)": 2.43}, {"member": "e⁻ + ZnH(tBu) → Zn(tBu)⁻ + H (X = tBu, tert-butyl)", "ωB97M-V": 2.33, "PBE0-D3(BJ)": 2.21, "r²SCAN-D4": 2.29, "B2GP-PLYP-D3(BJ)": 2.24, "CCSD(T)": 2.3}, {"member": "e⁻ + ZnH(CF3) → Zn(CF3)⁻ + H (X = CF3, trifluoromethyl)", "ωB97M-V": 1.59, "PBE0-D3(BJ)": 1.55, "r²SCAN-D4": 1.63, "B2GP-PLYP-D3(BJ)": 1.52, "CCSD(T)": 1.58}, {"member": "e⁻ + ZnHPh → ZnPh⁻ + H (X = Ph)", "ωB97M-V": 2.22, "PBE0-D3(BJ)": 2.12, "r²SCAN-D4": 2.22, "B2GP-PLYP-D3(BJ)": 2.15, "CCSD(T)": 2.2}, {"member": "e⁻ + ZnH(SiH3) → Zn(SiH3)⁻ + H (X = SiH3, silyl)", "ωB97M-V": 1.95, "PBE0-D3(BJ)": 1.82, "r²SCAN-D4": 1.95, "B2GP-PLYP-D3(BJ)": 1.91, "CCSD(T)": 1.94}, {"member": "e⁻ + ZnH(SiMe3) → Zn(SiMe3)⁻ + H (X = SiMe3, trimethylsilyl)", "ωB97M-V": 2.38, "PBE0-D3(BJ)": 2.26, "r²SCAN-D4": 2.38, "B2GP-PLYP-D3(BJ)": 2.3, "CCSD(T)": 2.3}, {"member": "e⁻ + ZnHF → ZnF⁻ + H (X = F)", "ωB97M-V": 1.52, "PBE0-D3(BJ)": 1.44, "r²SCAN-D4": 1.53, "B2GP-PLYP-D3(BJ)": 1.45, "CCSD(T)": 1.53}, {"member": "e⁻ + ZnHCl → ZnCl⁻ + H (X = Cl)", "ωB97M-V": 1.27, "PBE0-D3(BJ)": 1.19, "r²SCAN-D4": 1.29, "B2GP-PLYP-D3(BJ)": 1.18, "CCSD(T)": 1.28}, {"member": "e⁻ + ZnHBr → ZnBr⁻ + H (X = Br)", "ωB97M-V": 1.13, "PBE0-D3(BJ)": 1.04, "r²SCAN-D4": 1.15, "B2GP-PLYP-D3(BJ)": 1.04, "CCSD(T)": 1.13}, {"member": "e⁻ + ZnHI → ZnI⁻ + H (X = I)", "ωB97M-V": 0.95, "PBE0-D3(BJ)": 0.86, "r²SCAN-D4": 0.98, "B2GP-PLYP-D3(BJ)": 0.86, "CCSD(T)": 0.95}, {"member": "e⁻ + ZnH(NH2) → Zn(NH2)⁻ + H (X = NH2, amido)", "ωB97M-V": 2.3, "PBE0-D3(BJ)": 2.2, "r²SCAN-D4": 2.28, "B2GP-PLYP-D3(BJ)": 2.22, "CCSD(T)": 2.27}, {"member": "e⁻ + ZnH(NHtBu) → Zn(NHtBu)⁻ + H (X = NHtBu, tert-butylamido)", "ωB97M-V": 2.23, "PBE0-D3(BJ)": 2.14, "r²SCAN-D4": 2.19, "B2GP-PLYP-D3(BJ)": 2.16, "CCSD(T)": 2.19}, {"member": "e⁻ + ZnH(NMe2) → Zn(NMe2)⁻ + H (X = NMe2, dimethylamido)", "ωB97M-V": 2.1, "PBE0-D3(BJ)": 1.99, "r²SCAN-D4": 2.05, "B2GP-PLYP-D3(BJ)": 2.05, "CCSD(T)": 2.1}, {"member": "e⁻ + ZnH(NEtMe) → Zn(NEtMe)⁻ + H (X = NEtMe, ethylmethylamido)", "ωB97M-V": 2.15, "PBE0-D3(BJ)": 2.06, "r²SCAN-D4": 2.11, "B2GP-PLYP-D3(BJ)": 2.1, "CCSD(T)": 2.15}, {"member": "e⁻ + ZnH(NEt2) → Zn(NEt2)⁻ + H (X = NEt2, diethylamido)", "ωB97M-V": 2.21, "PBE0-D3(BJ)": 2.12, "r²SCAN-D4": 2.18, "B2GP-PLYP-D3(BJ)": 2.15, "CCSD(T)": 2.19}, {"member": "e⁻ + ZnH(NiPr2) → Zn(NiPr2)⁻ + H (X = NiPr2, diisopropylamido)", "ωB97M-V": 2.23, "PBE0-D3(BJ)": 2.15, "r²SCAN-D4": 2.2, "B2GP-PLYP-D3(BJ)": 2.18}, {"member": "e⁻ + ZnH(hmds) → Zn(hmds)⁻ + H (X = hmds, bis(trimethylsilyl)amido)", "ωB97M-V": 1.72, "PBE0-D3(BJ)": 1.64, "r²SCAN-D4": 1.74, "B2GP-PLYP-D3(BJ)": 1.65}, {"member": "e⁻ + ZnH(OH) → Zn(OH)⁻ + H (X = OH, hydroxo)", "ωB97M-V": 1.93, "PBE0-D3(BJ)": 1.85, "r²SCAN-D4": 1.93, "B2GP-PLYP-D3(BJ)": 1.86, "CCSD(T)": 1.92}, {"member": "e⁻ + ZnH(OMe) → Zn(OMe)⁻ + H (X = OMe, methoxo)", "ωB97M-V": 1.79, "PBE0-D3(BJ)": 1.69, "r²SCAN-D4": 1.77, "B2GP-PLYP-D3(BJ)": 1.73, "CCSD(T)": 1.77}, {"member": "e⁻ + ZnH(OEt) → Zn(OEt)⁻ + H (X = OEt, ethoxo)", "ωB97M-V": 1.78, "PBE0-D3(BJ)": 1.68, "r²SCAN-D4": 1.77, "B2GP-PLYP-D3(BJ)": 1.71, "CCSD(T)": 1.76}, {"member": "e⁻ + ZnH(OiPr) → Zn(OiPr)⁻ + H (X = OiPr, isopropoxo)", "ωB97M-V": 1.74, "PBE0-D3(BJ)": 1.65, "r²SCAN-D4": 1.73, "B2GP-PLYP-D3(BJ)": 1.68, "CCSD(T)": 1.72}, {"member": "e⁻ + ZnH(OtBu) → Zn(OtBu)⁻ + H (X = OtBu, tert-butoxo)", "ωB97M-V": 1.77, "PBE0-D3(BJ)": 1.69, "r²SCAN-D4": 1.76, "B2GP-PLYP-D3(BJ)": 1.72, "CCSD(T)": 1.76}, {"member": "e⁻ + ZnH(OSiMe3) → Zn(OSiMe3)⁻ + H (X = OSiMe3, trimethylsiloxo)", "ωB97M-V": 1.56, "PBE0-D3(BJ)": 1.49, "r²SCAN-D4": 1.56, "B2GP-PLYP-D3(BJ)": 1.5, "CCSD(T)": 1.53}, {"member": "e⁻ + ZnH(SH) → Zn(SH)⁻ + H (X = SH, sulfanyl)", "ωB97M-V": 1.61, "PBE0-D3(BJ)": 1.52, "r²SCAN-D4": 1.62, "B2GP-PLYP-D3(BJ)": 1.52, "CCSD(T)": 1.59}, {"member": "e⁻ + ZnH(SMe) → Zn(SMe)⁻ + H (X = SMe, methanethiolato)", "ωB97M-V": 1.67, "PBE0-D3(BJ)": 1.58, "r²SCAN-D4": 1.69, "B2GP-PLYP-D3(BJ)": 1.58, "CCSD(T)": 1.63}], "agreement": {"margin": 0.05, "all methods": {"on_each_member's_sign": {"agree": 28, "disagree": 0}, "on_each_pair's_order": {"agree": 341, "disagree": 0, "too_close_to_tell": 37}}, "PBE0-D3(BJ) against ωB97M-V": {"on_each_member's_sign": {"agree": 28, "disagree": 0}, "on_each_pair's_order": {"agree": 348, "disagree": 0, "too_close_to_tell": 30}, "mean_difference": -0.0946, "mean_absolute_difference_as_percent_of_the_mean_size": 4.9, "mean_absolute_difference_in_changes_between_members_as_percent_of_their_mean_size": 4.1}, "r²SCAN-D4 against ωB97M-V": {"on_each_member's_sign": {"agree": 28, "disagree": 0}, "on_each_pair's_order": {"agree": 349, "disagree": 0, "too_close_to_tell": 29}, "mean_difference": -0.00821, "mean_absolute_difference_as_percent_of_the_mean_size": 1.0, "mean_absolute_difference_in_changes_between_members_as_percent_of_their_mean_size": 5.4}, "B2GP-PLYP-D3(BJ) against ωB97M-V": {"on_each_member's_sign": {"agree": 28, "disagree": 0}, "on_each_pair's_order": {"agree": 349, "disagree": 0, "too_close_to_tell": 29}, "mean_difference": -0.0696, "mean_absolute_difference_as_percent_of_the_mean_size": 3.6, "mean_absolute_difference_in_changes_between_members_as_percent_of_their_mean_size": 3.8}, "CCSD(T) against ωB97M-V": {"on_each_member's_sign": {"agree": 26, "disagree": 0}, "on_each_pair's_order": {"agree": 298, "disagree": 0, "too_close_to_tell": 27}, "mean_difference": -0.0212, "mean_absolute_difference_as_percent_of_the_mean_size": 1.2, "mean_absolute_difference_in_changes_between_members_as_percent_of_their_mean_size": 4.3}}}]}